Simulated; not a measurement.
{"formula": "CoRhF6", "space_group": "P-1", "property": "Raman spectrum", "method": {"name": "harmonic modes at Γ, from force constants by displacements in r²SCAN+U", "program": "The DFT code, with our own scripts for the modes and their symmetries", "known_error": "In our tests on 11 magnets with a gap, ten of them with a U, half of 62 measured Raman lines were met within 1.2%, and nine in ten within 3.8%."}, "notes": ["Only a few kinds of bond are examined in naming a mode's motion, so it may also stretch others.", "Scattering by magnons is left out.", "The remaining notes are on the crystal's structure and ground state.", "r²SCAN+U can choose the wrong magnetic order, or give one to a crystal that really has none.", "With a U, an order of the d orbitals can distort a crystal far more than it really does."], "caution": "The crystal's structure or ground state is in some doubt; see the notes after the results.", "structure": {"cell": {"a": 4.939, "b": 4.99, "c": 5.335, "alpha": 62.79, "beta": 62.55, "gamma": 60.72}, "sites": [["Co", "1a", 0, 0, 0], ["Rh", "1h", 0.5, 0.5, 0.5], ["F", "2i", 0.1134, 0.7377, 0.7444], ["F", "2i", 0.2597, 0.5972, 0.2551], ["F", "2i", 0.3981, 0.1069, 0.7483]], "relaxed_in": "r²SCAN+U (U = 2.3 eV on Co)", "starting_structure": "a calculated one from the Open Quantum Materials Database"}, "values": {"lines_allowed_by_symmetry": 9, "strongest_line_cm-1": null, "strongest_line_percent_of_area": null, "strongest_line_efficiency_1e-9_per_cm_per_sr": null, "total_efficiency_1e-9_per_cm_per_sr": null, "lines": [{"frequency_cm-1": 148, "symmetry": "Ag", "kinetic_energy_and_motion": "F 100%"}, {"frequency_cm-1": 150, "symmetry": "Ag", "kinetic_energy_and_motion": "F 100%"}, {"frequency_cm-1": 226, "symmetry": "Ag", "kinetic_energy_and_motion": "F 100%"}, {"frequency_cm-1": 254, "symmetry": "Ag", "kinetic_energy_and_motion": "F 100%"}, {"frequency_cm-1": 279, "symmetry": "Ag", "kinetic_energy_and_motion": "F 100%"}, {"frequency_cm-1": 294, "symmetry": "Ag", "kinetic_energy_and_motion": "F 100%"}, {"frequency_cm-1": 514, "symmetry": "Ag", "kinetic_energy_and_motion": "F 100%; stretches Rh–F"}, {"frequency_cm-1": 530, "symmetry": "Ag", "kinetic_energy_and_motion": "F 100%; stretches Rh–F"}, {"frequency_cm-1": 553, "symmetry": "Ag", "kinetic_energy_and_motion": "F 100%; stretches Rh–F"}], "optical_modes_by_where_symmetry_allows_them": {"Raman": "9Ag", "infrared": "12Au"}}, "ground_state": {"method": "r²SCAN+U", "program": "dft", "energy_above_hull_meV_per_atom": 0, "magnetic_order": "antiferromagnetic", "kind_of_order_is_decided_in_this_method": false}, "notes_on_the_results": {"notes": ["The lines' areas aren't calculated. The DFT code gives a magnet's only in a GGA, and in PBEsol without a U this one has no gap, or almost none.", "A separate calculation of its harmonic spectrum, by frozen waves, found no imaginary mode at its own wavevectors.", "The remaining notes are on the crystal's structure and ground state.", "The crystal's relaxation began in space group R-3 with 8 atoms in the primitive cell, and didn't keep that symmetry.", "The crystal has moments on Rh, which has no U, and in our tests on such compounds so narrow a gap in r²SCAN+U was typically a seventh of HSE06's.", "The ground state leaves out spin–orbit coupling, which is strong on Rh, and can change or remove the moments, and with them the order and any gap."]}, "run_times": {"this_property": ["r²SCAN+U finite-difference Γ-point phonons with their ground state (16 atoms, 200 k-points, spin-polarised): 11 min on 16 vCPUs (AMD EPYC).", "PBEsol single point (16 atoms, 60 k-points, spin-polarised): 15 s on 4 vCPUs (Intel Xeon).", "Together these used 3.1 vCPU-hours."]}}